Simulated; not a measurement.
{"formula": "Ca3Au2Ge", "space_group": "Cmmm", "property": "optical response and colour of a metal", "method": {"name": "r²SCAN", "program": "dft", "known_error": "In our tests on 21 metals, its reflectance near 633 nm missed the measured one by 4 percentage points in the median, but by 19 to 28 in copper, TiN and AuAl₂, and in an earlier test by 38 in VN."}, "notes": ["The spectrum is that of independent particles, without local fields or spin–orbit coupling. The free electrons' damping isn't calculated, but taken as 0.1 eV. The transitions between bands are smeared by 0.1 eV, and their lifetimes, which would smooth peaks and dips, are left out.", "A reflectance is a flat surface's at normal incidence, and the colour is that of its mirror reflection in daylight. They and ε are means over polarisations. The film is free-standing and has that mean ε, and the sunlight is AM1.5G. The sphere is far smaller than the wavelength, and a value for a range is a mean over photon energy.", "r²SCAN puts the filled d bands of Au too high, so any transitions from them begin too low, in a true metal by some tenths of an eV.", "The lowest plasmon is taken as the first energy at which ε₁ rises through zero with an ε₂ under 2, or under 5 if that zero is sharp. The strongest peak of energy loss can lie far higher. Over 8 eV ε₁ often grazes zero, so the plasmon can be many eV wide, and another zero could have counted. Its energy hasn't been tested against measurement."], "values": {"unscreened_plasma_energy_of_free_electrons_eV": 4.31, "least_unscreened_plasma_energy_over_polarisations_eV": 3.16, "polarisation_of_plasmon_and_onset": "along a", "lowest_plasmon_eV": 11.66, "interband_onset_eV": null, "reflectance_percent": {"450 nm": 47, "550 nm": 60, "633 nm": 64, "650 nm": 67}, "permittivity_at_633_nm": {"ε1": -7.4, "ε2": 9.3}, "interband_ε2": {"0.5 eV": 77, "0.75 eV": 39, "1 eV": 25, "1.25 eV": 19, "1.5 eV": 14, "2 eV": 9.2, "3 eV": 5.8, "5 eV": 5.0}, "plasmonic_quality_−ε1/ε2_at_633_nm": 0.79, "colour_CIELAB": {"L*": 81, "a*": -2, "b*": 11, "C*": 11}, "sunlight_absorbed_by_an_opaque_piece_percent": 32, "daylight_through_a_10_nm_film_percent": 43, "width_of_hyperbolic_range_eV": 0.0, "absorption_of_a_small_sphere_in_water_um2_per_um3": {"400 to 700 nm": 36, "700 to 1350 nm": 4.3}, "mean_interband_ε2_from_800_to_2500_nm": 30}, "structure": {"cell": {"a": 5.013, "b": 15.043, "c": 7.488}, "sites": [["Ca", "4k", 0, 0, 0.2525], ["Ca", "8n", 0, 0.3326, 0.2513], ["Au", "2b", 0.5, 0, 0], ["Au", "2c", 0.5, 0, 0.5], ["Au", "4i", 0, 0.1648, 0], ["Ge", "4j", 0, 0.1661, 0.5]], "relaxed_in": "r²SCAN", "starting_structure": "a calculated one from the Alexandria database"}, "ground_state": {"method": "r²SCAN", "program": "dft", "energy_above_hull_meV_per_atom": 78, "magnetic_order": "none"}, "notes_on_the_results": {"notes": ["The free electrons' plasma energy is 4.31 eV (4.9 along a, 4.7 along b and 3.2 along c). The plasmon is given for light polarised along a, where the crystal conducts best. That polarisation's ε₁ first rises through zero at 3.60 eV, but with an ε₂ of 5.2 that is too damped to count as a plasmon. The lowest zero that is sharp, or has little loss, is the plasmon at 11.66 eV.", "For light polarised along a, the ε₂ of the transitions between bands is already over 1 at 0.3 eV, the lowest energy that is looked at, so no onset is given. A clear window, in which it stays under 1 just above the plasmon, is looked for only where the plasmon lies under 5 eV.", "At 633 nm, depending on the polarisation, it reflects 62% along a, 65% along b and 64% along c, a contrast of 3 points.", "Between 0.5 and 5 eV, a small sphere of it in water absorbs with its most prominent peak at 4.08 eV, where its cross-section for each volume is 72 μm² per μm³ and ε is −0.91 + 4.1i for the polarisation that absorbs most. The sphere's plasmon needs ε₁ near −3.5 and a small ε₂.", "From 5.19 eV to 5.91 eV, ε₁ is negative for one polarisation and positive for another, and that is the widest of several such stretches. But to count as hyperbolic it has to be larger in size than ε₂ in both, and no such range is 0.05 eV wide. Within that stretch it comes nearest at 5.59 eV, where ε is −0.28 + 3.6i along a, −0.49 + 3.8i along b and 0.57 + 4.3i along c."]}, "run_times": {"this_property": ["r²SCAN single point with independent-particle optics (12 atoms, 192 k-points, 96-point k-mesh for the optics, 192 bands, k·p interpolation between the k-points): 2.2 min on 4 vCPUs (AMD EPYC)."]}}